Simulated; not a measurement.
{"formula": "Cr2AlC", "space_group": "P6_3/mmc", "property": "dilute substitutional solute", "of": {"solute": "Pd"}, "method": {"name": "r²SCAN supercell, relaxed in a fixed cell and corrected for its strain", "program": "dft", "known_error": "In pure non-magnetic metals, plain r²SCAN missed 22 measured heats of solution by 0.13 eV on average and up to 0.5, 32 changes of volume by 0.6 Å³ and up to 3.8, with transition metals' the worst, and 18 bindings with a vacancy by 0.07 eV and up to 0.2, and all three heats at saturation were 0.3 to 0.7 eV too high; no compound was checked; no magnet was checked in this functional."}, "notes": ["One atom of Pd took the place of one of Al or Cr or C in an antiferromagnetic supercell of 96 atoms that repeats every 9.9 Å, and the atoms were relaxed in the fixed cell. Each of three unlike sites was calculated.", "No site between the atoms was calculated. Each relaxation kept its starting symmetry, so a lower form with less would have been missed. Zero-point motion and the entropy of vibrations are left out.", "The remaining notes are on the crystal's structure and ground state.", "r²SCAN can give a metal moments that are too large, or that the real one lacks, and can choose the wrong order."], "caution": "The crystal's structure or ground state is in some doubt; see the notes after the results.", "structure": {"cell": {"a": 2.852, "c": 12.795}, "sites": [["Cr", "4f", "1/3", "2/3", 0.5857], ["Al", "2c", "1/3", "2/3", 0.25], ["C", "2a", 0, 0, 0]], "relaxed_in": "r²SCAN", "starting_structure": "a calculated one from the Materials Project"}, "values": {"replaces": "Al", "heat_of_solution_from_its_element_eV": -0.14, "chemical_potential_of_the_replaced_atom_for_that_heat_from_its_element_eV": -0.51, "heat_of_solution_at_saturation_eV": 1.2, "change_of_volume_Å3_per_solute_atom": 1.8}, "ground_state": {"method": "r²SCAN", "program": "dft", "energy_above_hull_meV_per_atom": 0, "magnetic_order": "antiferromagnetic"}, "notes_on_the_results": {"notes": ["Its heat of solution on Al is −0.14 eV, counted from fcc Pd (space group Fm-3m, ferromagnetic in r²SCAN, unlike the real metal; the moments lower it by about 10 meV per atom), so dissolving it gives off heat. That is for the growth of the host that favours the solute most, with a chemical potential, counted from the element at 0 K, of −0.51 eV for Al, in equilibrium with elemental Cr and solid Cr₃C₂ from the Materials Project. It would be 0.90 eV on Cr and 5.76 eV on C, in the growth that favours each. So those differences aren't site preferences. In a growth in which the host is poorest in Al, the Pd prefers the site of Al to that of Cr by 1.11 eV. In a growth in which the host is poorest in Cr, the Pd prefers the site of Al to that of Cr by 0.93 eV. In a growth in which the host is poorest in C, the Pd prefers the site of Al to that of Cr by 1.06 eV. At saturation the heat on Al is 1.20 eV, with chemical potentials, counted from the elements at 0 K, of −1.34 eV for Pd and −0.51 eV for Al, in equilibrium with elemental Cr, solid Cr₃C₂ from the Materials Project and solid PdAl from the Materials Project. The higher that is, the less dissolves.", "Relaxing moves the nearest atoms: 6 Cr by 0.05 Å outwards on average; 6 Al by 0.09 Å inwards on average. By the cell's stress and the host's bulk modulus, each atom of Pd would swell the crystal by 1.8 Å³, or 16% of a mean atom's volume. The Pd itself has next to no moment. The cell has a net moment of 1.17 μB.", "The remaining notes are on the crystal's structure and ground state.", "In its magnetic order, a distortion strains the crystal by up to 0.2% and shifts atoms by up to 0.04 Å, which is averaged out in the structure that is given."]}, "run_times": {"this_property": ["Choice of a supercell: 2 s on 16 vCPUs (Intel Xeon).", "r²SCAN single point, 11 runs (spin-polarised): from 21 s (16 atoms, 864 k-points) to 9.1 min (96 atoms, 144 k-points) on 16 vCPUs (AMD EPYC), summing to 28 min.", "r²SCAN single point (96 atoms, 144 k-points, spin-polarised): 7.1 min on 32 vCPUs (AMD EPYC).", "r²SCAN relaxation in a fixed cell, 6 runs (96 atoms, 16 k-points, spin-polarised): from 1.9 min (5 steps) to 3.6 min (9 steps) on 16 vCPUs (AMD EPYC), summing to 17 min.", "Together these used 16 vCPU-hours.", "Its runs, timed or not, include those on the perfect crystal, but not any shared ones behind its elements' energies and its competing phases."]}}